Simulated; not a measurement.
{"formula": "Ta2NiZn3", "space_group": "P6_3/mmc", "property": "electric field gradients and quadrupole couplings", "method": {"name": "r²SCAN", "program": "dft", "known_error": "In our tests on 74 crystals, none a known magnet or with a U, 83 quadrupole couplings lay typically 10% from the measured ones, but small ones can be far off, and in four salts with nearly degenerate d orbitals Fe's Mössbauer splittings were mostly 1.6 to 3 times too large."}, "notes": ["The gradients are for atoms at rest. Vzz is the tensor's principal value of largest size. A coupling is the size of eQVzz/h, for the isotope's tabulated quadrupole moment Q (Stone, IAEA, INDC(NDS)-0833, 2021).", "Spin–orbit coupling is left out, which can move the gradients at and beside Ta. In our tests it moved some heavy elements' by next to nothing, and Bi's in Bi₂Se₃ by over half.", "The gradients are those of the magnetic state, whose order, uneven filling of the orbitals or slight distortion can give a site a gradient or an asymmetry that the structure's symmetry forbids. Where it makes a site's atoms differ, the largest is given. An NQR line leaves out the hyperfine field of that order, which would split it."], "caution": "Some of these results are doubtful; see the notes after them.", "values": {"sites": {"Ta": {"Vzz_1e21_V_per_m2": 4.37, "asymmetry": 0.0, "isotope": "181Ta", "quadrupole_coupling_size_MHz": 335, "highest_NQR_line_MHz": 71.8}, "Ni": {"Vzz_1e21_V_per_m2": null}, "Zn": {"Vzz_1e21_V_per_m2": 3.3, "asymmetry": 0.48, "Vzz_axis": "at right angles to c", "isotope": "67Zn", "quadrupole_coupling_size_MHz": 9.75, "highest_NQR_line_MHz": 2.8}}}, "structure": {"cell": {"a": 4.944, "c": 7.964}, "sites": [["Ta", "4f", "1/3", "2/3", 0.0628], ["Ni", "2a", 0, 0, 0], ["Zn", "6h", 0.8316, 0.6632, 0.25]], "relaxed_in": "r²SCAN", "starting_structure": "a calculated one from the Alexandria database"}, "ground_state": {"method": "r²SCAN", "program": "dft", "energy_above_hull_meV_per_atom": 40, "magnetic_order": "ferromagnetic"}, "notes_on_the_results": {"notes": ["In 10²¹ V/m², Vzz comes out as +0.25 (asymmetry 0.00) at Ni. That isn't given as a value, since it changes much with the k-points.", "At Ta, a coarser mesh of k-points may change the gradient by up to a quarter, or by 0.04 × 10²¹ V/m² where it is small.", "The remaining notes are on the crystal's structure and ground state.", "DFT often gives a metal weak moments that the real one lacks, so this one's may not be real."]}, "run_times": {"this_property": ["r²SCAN single point with electric field gradients, 2 runs (12 atoms, spin-polarised): 25 s (700 k-points) and 45 s (1,352 k-points) on 16 vCPUs (AMD EPYC)."]}}